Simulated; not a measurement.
{"formula": "Ca2PdAl7", "space_group": "P-4m2", "property": "plasma frequency and Fermi velocity", "method": {"name": "r²SCAN", "program": "The DFT code and BoltzTraP2 26.3.1", "known_error": "In our tests on 28 metals, its plasma frequencies missed the measured ones by 13% in the median and were mostly too high, most of all in the magnets Fe and FeSn, at 1.7 and 2.6 times the measured."}, "notes": ["BoltzTraP2 interpolated the bands from 270 irreducible k-points. The sums over the Fermi surface are at 300 K, without spin–orbit coupling. The plasma frequency is Drude's, unscreened. All electrons are taken to have one mean free path λ, which isn't calculated. Correlations that make electrons heavier are left out."], "structure": {"cell": {"a": 4.203, "c": 11.418}, "sites": [["Ca", "2g", 0, 0.5, 0.2412], ["Pd", "1a", 0, 0, 0], ["Al", "1b", 0.5, 0.5, 0], ["Al", "1c", 0.5, 0.5, 0.5], ["Al", "1d", 0, 0, 0.5], ["Al", "2g", 0, 0.5, 0.643], ["Al", "2g", 0, 0.5, 0.8697]], "relaxed_in": "r²SCAN", "starting_structure": "a calculated one from the Alexandria database"}, "values": {"plasma_frequency_eV": 4.2, "rms_fermi_velocity_1e5_m_per_s": 6.8, "resistivity_times_mean_free_path_1e-16_ohm_m2": 20.1, "lowest_plasma_frequency_eV": 2.17, "highest_plasma_frequency_eV": 4.91, "resistivity_times_mean_free_path_along_best_axis_1e-16_ohm_m2": 15.1, "resistivity_times_mean_free_path_along_worst_axis_1e-16_ohm_m2": 59.0}, "ground_state": {"method": "r²SCAN", "program": "dft", "energy_above_hull_meV_per_atom": 77, "magnetic_order": "none"}, "notes_on_the_results": {"notes": ["The plasma frequency is 4.91 eV in the ab plane and 2.17 along c, with a root mean square of 4.20. On their own k-mesh, these sums have 0.29 states per eV and atom at the Fermi level.", "The resistivity times λ is 15.1 × 10⁻¹⁶ Ω m² in the ab plane and 59.0 along c, with a harmonic mean of 20.1."]}, "run_times": {"this_property": ["r²SCAN single point with band energies (10 atoms, 256 k-points, bands at 50 k-points): 35 s on 4 vCPUs (Intel Xeon).", "r²SCAN single point with band energies, 4 runs (10 atoms, 256 k-points): from 8 s (bands at 105 k-points) to 28 s (bands at 270 k-points) on 16 vCPUs, summing to 66 s.", "BoltzTraP2, band interpolation and Boltzmann transport, 3 runs (10 atoms, 5 bands): from 5 s (50 irreducible k-points) to 5 s (270 irreducible k-points) on 4 vCPUs (Intel Xeon), summing to 15 s.", "Together these used 21 vCPU-minutes."]}}